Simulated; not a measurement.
{"formula": "Cu3In3Ta2S8", "space_group": "C2", "property": "Bader charges", "method": {"name": "r²SCAN, with Bader's analysis of the density", "program": "our DFT code", "known_error": "In our tests on over 100 crystals, our DFT code's and VASP's mean charges of an element differed by 0.01 e in the median, and by about 0.3 e at most, in perchlorates, where our DFT code's match a calculation with all the electrons."}, "notes": ["Sites are numbered by element in the order of the structure's list, and are given only where an element's atoms differ by 0.05 e or more.", "A Bader charge is not an oxidation state: in a salt it's usually smaller, and in an alloy it also counts how the atoms share the space.", "Our own script averages the atoms' charges, and gives any maximum of the density on a bond between two like atoms of a non-metal or metalloid to those atoms.", "The values leave out spin–orbit coupling.", "The remaining notes are on the crystal's structure and ground state.", "r²SCAN puts Cu's and Ag's filled d levels too high, so such a compound's gap is typically 0.6 to 1.1 eV too narrow, and can close."], "caution": "The crystal's structure or ground state is in some doubt; see the notes after the results.", "values": {"mean_charges_e": {"Cu": 0.48, "In": 0.72, "Ta": 1.96, "S": -0.94}, "charges_of_unlike_sites_e": {"S1": -0.92, "S2": -0.9, "S3": -0.97, "S4": -0.96}, "mean_basin_volumes_Å3": {"Cu": 13.7, "In": 33.0, "Ta": 13.8, "S": 29.9}}, "structure": {"cell": {"a": 19.455, "b": 5.546, "c": 7.604, "beta": 96.46}, "sites": [["Cu", "2a", 0, 0, 0], ["Cu", "4c", 0.124, 0.4968, 0.1747], ["In", "2b", 0, 0.7986, 0.5], ["In", "4c", 0.1872, 0.1371, 0.7357], ["Ta", "4c", 0.1299, -0.0037, 0.1904], ["S", "4c", 0.0373, 0.2306, 0.2476], ["S", "4c", 0.0946, 0.7682, 0.9437], ["S", "4c", 0.1612, 0.7358, 0.4177], ["S", "4c", 0.2154, 0.2492, 0.1205]], "relaxed_in": "r²SCAN", "starting_structure": "a calculated one from the Open Quantum Materials Database"}, "ground_state": {"method": "r²SCAN", "program": "our DFT code", "energy_above_hull_meV_per_atom": 116, "magnetic_order": "none"}, "notes_on_the_results": {"notes": ["The remaining notes are on the crystal's structure and ground state.", "The crystal's relaxation moved far from the starting structure."]}, "run_times": {"this_property": ["Our DFT code, r²SCAN single point with Bader charges (16 atoms, 135 k-points): 23 s on 16 vCPUs (AMD EPYC)."]}}